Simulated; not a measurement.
{"fragment": "N2H4", "formula": "H4N2", "face": "HfN(100)", "about": "Part of a network of reactions for the thermal atomic layer deposition of HfN on itself. The slab was cut from the crystal at rev-vdW-DF2's lattice (a = 4.529 Å), and is 6.9 Å thick, with its lowest 50% of atoms held and Hf and N outermost. In rev-vdW-DF2 it had the lowest surface energy of 6 endings with the film's own formula, of 6 low-index faces that aren't polar, each in its smallest cell. In rev-vdW-DF2's tests of this slab with Cl, CO and an adatom, a finer k-mesh than the energies' moved an energy of adsorption by up to 0.02 eV (1.1%), a wider cell (where the site was the same) by 0.01 eV (0.6%), and more held layers by 0.07 eV (3.0%), where the percentages are of those energies' mean size. Its low work function can bring the program's warning of density in the vacuum, but 7.5 Å more vacuum moved the energies of NH₃, NH₂ and Br by at most 0.001 eV (0.1% of their binding). Vibrations are taken on a rigid slab, so by the reduced mass the stretch of a bond to one of its N, other than H's, can be a quarter or more too low.", "method": "Plane-wave PAW DFT. rev-vdW-DF2 made the structures and vibrations, from starts that learned potentials proposed, and r²SCAN+rVV10, optB88-vdW and RPBE are single points on those structures. optB88-vdW is close kin to rev-vdW-DF2, so their agreement shows little, and RPBE has no dispersion, so it binds large fragments too weakly. A star marks what is adsorbed. Each fragment is alone in its cell on a clean face, where a film that grows is crowded and rough. Energies are electronic, with no zero-point energy unless they say so. The slab is Hf40N40, with its lowest 40 atoms held, in a cell of 1.03 nm² by 22.5 Å, with a dipole correction. Its k-mesh is 2×2 shifted for structures and 3×3 for energies, which are extrapolated from a Gaussian smearing of 0.2 eV. Each energy had a search for lower electronic states. rev-vdW-DF2's also tested for a magnet, and the other methods have spin only where it found one. Free molecules and solids were relaxed in rev-vdW-DF2 too, in cells and meshes of their own, and each method has one cutoff for them and the slab. Atoms count as bonded within 1.22 times the sum of their covalent radii plus 0.1 Å, and hollows of different stacking aren't told apart. Wavenumbers are with the slab held still, so by the reduced mass the stretch of a bond to one of its atoms is too low, by up to about half where that atom is much the lighter.", "search": "The learned potential PET-MAD relaxed 40 starts, which were made by docking it at random sites. It then tried 16 changes to the lowest. Another learned potential relaxed 96 more starts. DFT relaxed 2 of the proposed structures.", "known_errors": ["Against 9 binding energies of H, O and small molecules on Ru, Rh and Ir, derived from measurements, the mean absolute error was 0.33 eV (29% of the mean size) in rev-vdW-DF2, 0.49 (43%) in r²SCAN+rVV10, 0.33 (29%) in optB88-vdW and 0.29 (25%) in RPBE. In rev-vdW-DF2, all of them were too strong. RPBE's error is mostly that of NH₃ and two alkanes, which it binds too weakly or not at all. In rev-vdW-DF2, 7 differences between them of over 0.2 eV (0.61 on average) were 25% off, and 100% had the right sign. So rev-vdW-DF2 missed our pass mark (0.2 eV and 25%, with differences under 50% off and 85% right in sign). Trends between faces are barely tested. No measured case had a halogen, a precursor or a large ligand, or was on Mo or a compound.", "A random 75 early fragments were searched again, about three times as hard and from another seed. In rev-vdW-DF2 that found a state over 0.1 eV lower (3% of a mean formation energy) in 6 of them, by at most 0.8 eV. The larger ones among them had had about 50 to 65 starts on PET-MAD, where later ones have 112."], "adsorption_energy_eV": {"reaction": "N2H4(g) → N2H4*", "rev-vdW-DF2": -1.44, "r²SCAN+rVV10": -1.6, "optB88-vdW": -1.5, "RPBE": -0.61, "range": "0.99 eV, 77% of their mean size (0.16 eV without RPBE)", "signs": "agree"}, "formation_energy_eV": {"reaction": "2 NH3(g) → N2H4* + H2(g)", "rev-vdW-DF2": 0.45, "r²SCAN+rVV10": 0.45, "optB88-vdW": 0.38, "RPBE": 1.4, "range": "1.02 eV, 152% of their mean size (0.07 eV without RPBE)", "signs": "agree"}, "desorption": {"about": "Whole, by detailed balance with an ideal gas, assuming that every collision sticks with no barrier, on 15 sites a nm². It may react sooner. The adsorbate's atoms vibrate harmonically on a rigid slab, with imaginary modes and those under 50 cm⁻¹ raised to that, which understates the entropy of what is loosely bound.", "°C": [200, 300, 400], "rev-vdW-DF2_zero_point_change_on_adsorbing_eV": 0.07, "free_energy_of_adsorption_at_10_Pa_eV": {"rev-vdW-DF2": [-0.15, 0.1, 0.36], "r²SCAN+rVV10": [-0.3, -0.05, 0.21], "optB88-vdW": [-0.21, 0.05, 0.3], "RPBE": [0.68, 0.94, 1.19]}, "log10_rate_constant_per_s": {"rev-vdW-DF2": [2.5, 5.0, 6.8], "r²SCAN+rVV10": [0.9, 3.7, 5.6], "optB88-vdW": [2.0, 4.6, 6.4], "RPBE": [11.4, 12.4, 13.0], "range": [10.5, 8.7, 7.4], "range_without_RPBE": [1.6, 1.3, 1.2]}}, "in_rev-vdW-DF2": {"bonded": "N to 1 Hf (×2)", "bonds_to_the_slab_Å": {"N1–Hf(s)": [2.49], "N4–Hf(s)": [2.5]}, "own_bonds_Å": {"N1–H2": 1.03, "N1–H3": 1.03, "N1–N4": 1.46, "N4–H5": 1.03, "N4–H6": 1.03}, "bader_charge_e": -0.1, "bader_charges_e": {"N1": -0.74, "H2": 0.34, "H3": 0.35, "N4": -0.74, "H5": 0.34, "H6": 0.35}, "work_function_eV": {"clean": 2.87, "with_it": 2.41}, "d_band_centre_of_the_bonded_atoms_when_clean_eV": 1.44, "largest_move_of_a_slab_atom_Å": 0.07, "wavenumbers_cm-1": "123 132 184 250 338 459 551 886 1077 1091 1226 1346 1541 1543 3201 3214 3315 3319", "poses_and_their_eV_above_it_on_the_structures_mesh": [["N to 1 Hf (×2)", 0.0], ["N to 1 Hf", 0.33]], "structure_Å": "N1 0.00 0.00 2.23; H2 -0.16 -0.56 3.09; H3 0.97 0.37 2.26; N4 -0.87 1.18 2.24; H5 -0.71 1.73 3.09; H6 -1.83 0.81 2.26; Hf(s) 0.06 -0.92 -0.08; Hf(s) -0.93 2.10 -0.08"}, "run_times": ["a search for a fragment's poses with the learned potential PET-MAD (86 atoms): 114 s on 16 vCPUs (Intel Xeon).", "relaxations with a learned potential, and not DFT (86 atoms): 16 s on one shared H100.", "rev-vdW-DF2 relaxation of a slab, 3 runs (80 to 86 atoms): 41 to 451 s each on 16 vCPUs (AMD EPYC, Intel Xeon).", "rev-vdW-DF2 single point on a slab, with a search for lower electronic states, 3 runs (80 to 86 atoms): 29 to 540 s each on 16 vCPUs (AMD EPYC, Intel Xeon).", "r²SCAN+rVV10 single point on a slab, with a search for lower electronic states, 2 runs (80 to 86 atoms): 239 to 399 s each on 16 vCPUs (AMD EPYC, Intel Xeon).", "optB88-vdW single point on a slab, with a search for lower electronic states, 2 runs (80 to 86 atoms): 139 to 164 s each on 16 vCPUs (Intel Xeon).", "RPBE single point on a slab, with a search for lower electronic states, 2 runs (80 to 86 atoms): 51 to 89 s each on 16 vCPUs (AMD EPYC).", "rev-vdW-DF2 force constants of an adsorbate by finite differences in the DFT code (86 atoms): 788 s on 16 vCPUs (AMD EPYC)."]}